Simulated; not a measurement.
{"formula": "LaFe3(BO3)4", "space_group": "R32", "property": "magnetic ordering temperature, exchange couplings and magnons", "method": {"name": "r²SCAN+U (U = 2.5 eV on Fe) fit to collinear orders' energies, with a classical Monte Carlo", "program": "The DFT code and UppASD 6.0.2", "known_error": "On oxides and fluorides with a U it was mostly too low, and came within a quarter of the measured ordering temperature for 7 of 9 in our first test but only 1 of 11 in a second, where it gave 0.1 to 2 times the measured one, and it was far too high for a ferromagnetic iodide."}, "notes": ["The couplings are from the energies of collinear orders, with the relaxed crystal held. 14 runs were made, in cells of up to 40 atoms. The k-meshes have 24 to 54 points.", "The magnons are from linear spin-wave theory without anisotropy.", "The Curie–Weiss temperature is much rougher than an ordering temperature, and can have the wrong sign where couplings compete.", "A coupling's neighbours are the number of such pairs that an atom of its first site has, on average.", "With the same couplings, quantum spins S would have mean-field and Curie–Weiss temperatures (S + 1)/S times as large as these classical ones.", "With a U the couplings and magnons may still be too strong. Classical spins order too low, which can hide that in the temperature.", "The remaining notes are on the crystal's structure and ground state.", "In our tests on oxides, the gap in r²SCAN with a U missed measured ones by 0.5 eV on average, and was about as often too wide as too narrow.", "r²SCAN+U can choose the wrong magnetic order, or give one to a crystal that really has none."], "values": {"neel_temperature_K": 34, "mean_field_temperature_K": 55, "curie_weiss_temperature_K": -93, "model_keeps_the_order": true, "magnon_bandwidth_meV": 7.1, "fastest_magnon_speed_km_per_s": 2.8, "slowest_magnon_speed_km_per_s": 2.1, "mean_spins_with_what_they_induce_μB": {"Fe": 5.0}, "chief_couplings": [{"pair": "Fe–Fe", "distance_Å": 3.21, "neighbours": 2, "spins": "opposed", "J_meV": -5.03}, {"pair": "Fe–Fe", "distance_Å": 4.44, "neighbours": 2, "spins": "opposed", "J_meV": -0.35}, {"pair": "Fe–Fe", "distance_Å": 4.89, "neighbours": 4, "spins": "parallel", "J_meV": -1.05}, {"pair": "Fe–Fe", "distance_Å": 5.48, "neighbours": 2, "spins": "parallel", "J_meV": -0.17}, {"pair": "Fe–Fe", "distance_Å": 6.13, "neighbours": 4, "spins": "opposed", "J_meV": -1.64}, {"pair": "Fe–Fe", "distance_Å": 6.13, "neighbours": 2, "spins": "opposed", "J_meV": -0.92}, {"pair": "Fe–Fe", "distance_Å": 6.28, "neighbours": 2, "spins": "parallel", "J_meV": -0.16}]}, "structure": {"cell": {"a": 9.643, "c": 7.685}, "sites": [["La", "3a", 0, 0, 0], ["Fe", "9d", 0.5506, 0, 0], ["B", "3b", 0, 0, 0.5], ["B", "9e", 0.4458, 0, 0.5], ["O", "9e", 0.5892, 0, 0.5], ["O", "9e", 0.8565, 0, 0.5], ["O", "18f", 0.0259, 0.2163, 0.1878]], "relaxed_in": "r²SCAN+U (U = 2.5 eV on Fe)", "starting_structure": "a measured one from the Crystallography Open Database"}, "measured": ["The measured Néel temperature is 22 K, by magnetisation and heat capacity, on a polycrystal (quoted by Fausti et al., arXiv:cond-mat/0604615, 2006)."], "ground_state": {"method": "r²SCAN+U", "program": "dft", "energy_above_hull_meV_per_atom": 15, "magnetic_order": "antiferromagnetic"}, "notes_on_the_results": {"notes": ["They are fitted to E = −Σ J e·e over pairs of unit vectors, so a positive J favours parallel spins. There are 7 couplings, out to 6.3 Å, which take in those of longer bonds. The fit misses the energies by 0.09 meV per spin, where those energies span 19 meV per spin.", "All of one atom's couplings add up to: Fe +14.3 meV. In such a sum each counts as positive where it favours this order. In the model, parallel spins lie 19 meV per spin above this order, with the structure held.", "In the model this order is stable against every small turn, so no spiral, canting or other order lies lower."]}, "run_times": {"this_property": ["r²SCAN+U single point, 4 runs (spin-polarised): from 23 s (40 atoms, 3×3×3 k-mesh) to 87 s (20 atoms, 54 k-points) on 4 vCPUs (AMD EPYC), summing to 3.3 min.", "r²SCAN+U single point, 10 runs (40 atoms, spin-polarised): from 13 s to 32 s (both of those: 24 k-points) on 16 vCPUs (AMD EPYC), summing to 3.5 min.", "UppASD, classical Heisenberg Monte Carlo temperature scan with the model's ground state and spin waves (6 spins and 54 couplings per cell, supercells of some thousands of spins): 24 s on 16 vCPUs (Intel Xeon).", "Together these used 76 vCPU-minutes."]}}